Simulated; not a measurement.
{"series": "Wet etching by H₃PO₄, with 3 further water molecules: Si(OH)₂ in a ring of O and SiH₂", "what_changes": "the ring's size", "about": "These values are gathered from the members' own records, and the series may have further members that aren't given here. A pair of members is compared in the methods that have both. The methods disagree on it if two put it in opposite orders, each by more than any stated margin, and it's otherwise too close to tell if one is within that margin. Signs are counted likewise. A percentage is null where the mean size is within the margin. Agreement between methods doesn't show that they're right.", "quantities": [{"quantity": "the free-energy barrier at 25 °C, in kJ/mol, as the largest rise from the separate reactants, their complex or an intermediate", "methods_and_checks": ["Each cluster is a free molecule, whose name gives the bond that breaks after a dash, or as atoms 1 and 2 of its SMILES, and one step's rate isn't a film's etch rate. The functionals' values are def2-TZVPD single points by PySCF 2.15.1, in SMD water unless another continuum is named, on B3LYP-D4's structures, which a learned potential proposed, and with B3LYP-D4's vibrations. Any CCSD(T) is Psi4 1.11's DLPNO, with MP2's correction to the basis limit and ωB97M-V's solvation. The separate reactants are the cluster alone, and the etchant with its waters, each at 1 mol/L but for water, which is pure. Every method's barrier is along the path whose top is the lowest found by ωB97M-V, though it may start from a minimum beside that path, and every method's highest free energy is on that same path, which needn't be the lowest by the other methods. These calculations missed their check against measurements. ωB97M-V's barriers are 13 kJ/mol (17%) off on average for molecules in water, and order 49 of 53 clearly different pairs rightly, but its differences are about as far off as the measured ones are large. Against films' etch rates it's 27 kJ/mol (30%) off for Si, Ge and their compounds, and 44 (54%) too low for metals' oxides. It orders only 24 of 35 clear pairs of films rightly, and wrongly makes nitride faster than silica in dilute HF, and Ge slower than Si in H₂O₂."], "members": [{"member": "Si(OH)₂–O in the ring Si(OH)₂O(SiH₂O)", "note": "Associative. Its record lists a doubt.", "ωB97M-V": 23.8, "PBE0-D3(BJ)": 21.1, "r²SCAN-D4": 17.2, "LC-ωPBE-D3(BJ)": 25.3, "ωB97M-V in C-PCM": 25.7}, {"member": "Si(OH)₂–O in the ring Si(OH)₂O(SiH₂O)₂", "note": "Associative.", "ωB97M-V": 79.8, "PBE0-D3(BJ)": 69.3, "r²SCAN-D4": 63.7, "LC-ωPBE-D3(BJ)": 73.6, "ωB97M-V in C-PCM": 81.7}, {"member": "Si(OH)₂–O in the ring Si(OH)₂O(SiH₂O)₃", "note": "Associative.", "ωB97M-V": 72.5, "PBE0-D3(BJ)": 72.0, "r²SCAN-D4": 67.6, "LC-ωPBE-D3(BJ)": 68.2, "ωB97M-V in C-PCM": 77.1}, {"member": "Si(OH)₂–O in the ring Si(OH)₂O(SiH₂O)₄", "note": "Associative.", "ωB97M-V": 64.5, "PBE0-D3(BJ)": 65.0, "r²SCAN-D4": 61.3, "LC-ωPBE-D3(BJ)": 63.3, "ωB97M-V in C-PCM": 62.9}], "agreement": {"margin": 4.0, "all methods": {"on_each_member's_sign": {"agree": 4, "disagree": 0}, "on_each_pair's_order": {"agree": 4, "disagree": 0, "too_close_to_tell": 2}}, "PBE0-D3(BJ) against ωB97M-V": {"on_each_member's_sign": {"agree": 4, "disagree": 0}, "on_each_pair's_order": {"agree": 5, "disagree": 0, "too_close_to_tell": 1}, "mean_difference": -3.3, "mean_absolute_difference_as_percent_of_the_mean_size": 5.9, "mean_absolute_difference_in_changes_between_members_as_percent_of_their_mean_size": 20.0}, "r²SCAN-D4 against ωB97M-V": {"on_each_member's_sign": {"agree": 4, "disagree": 0}, "on_each_pair's_order": {"agree": 4, "disagree": 0, "too_close_to_tell": 2}, "mean_difference": -7.7, "mean_absolute_difference_as_percent_of_the_mean_size": 12.8, "mean_absolute_difference_in_changes_between_members_as_percent_of_their_mean_size": 23.0}, "LC-ωPBE-D3(BJ) against ωB97M-V": {"on_each_member's_sign": {"agree": 4, "disagree": 0}, "on_each_pair's_order": {"agree": 6, "disagree": 0}, "mean_difference": -2.55, "mean_absolute_difference_as_percent_of_the_mean_size": 5.5, "mean_absolute_difference_in_changes_between_members_as_percent_of_their_mean_size": 14.9}, "ωB97M-V in C-PCM against ωB97M-V": {"on_each_member's_sign": {"agree": 4, "disagree": 0}, "on_each_pair's_order": {"agree": 6, "disagree": 0}, "mean_difference": 1.7, "mean_absolute_difference_as_percent_of_the_mean_size": 4.2, "mean_absolute_difference_in_changes_between_members_as_percent_of_their_mean_size": 10.6}}}, {"quantity": "the path's highest free energy above the separate reactants at 25 °C, in kJ/mol", "methods_and_checks": ["Each cluster is a free molecule, whose name gives the bond that breaks after a dash, or as atoms 1 and 2 of its SMILES, and one step's rate isn't a film's etch rate. The functionals' values are def2-TZVPD single points by PySCF 2.15.1, in SMD water unless another continuum is named, on B3LYP-D4's structures, which a learned potential proposed, and with B3LYP-D4's vibrations. Any CCSD(T) is Psi4 1.11's DLPNO, with MP2's correction to the basis limit and ωB97M-V's solvation. The separate reactants are the cluster alone, and the etchant with its waters, each at 1 mol/L but for water, which is pure. Every method's barrier is along the path whose top is the lowest found by ωB97M-V, though it may start from a minimum beside that path, and every method's highest free energy is on that same path, which needn't be the lowest by the other methods. These calculations missed their check against measurements. ωB97M-V's barriers are 13 kJ/mol (17%) off on average for molecules in water, and order 49 of 53 clearly different pairs rightly, but its differences are about as far off as the measured ones are large. Against films' etch rates it's 27 kJ/mol (30%) off for Si, Ge and their compounds, and 44 (54%) too low for metals' oxides. It orders only 24 of 35 clear pairs of films rightly, and wrongly makes nitride faster than silica in dilute HF, and Ge slower than Si in H₂O₂."], "members": [{"member": "Si(OH)₂–O in the ring Si(OH)₂O(SiH₂O)", "ωB97M-V": 23.8, "PBE0-D3(BJ)": 21.1, "r²SCAN-D4": 17.2, "LC-ωPBE-D3(BJ)": 25.3, "ωB97M-V in C-PCM": 16.6}, {"member": "Si(OH)₂–O in the ring Si(OH)₂O(SiH₂O)₂", "ωB97M-V": 79.8, "PBE0-D3(BJ)": 69.3, "r²SCAN-D4": 63.7, "LC-ωPBE-D3(BJ)": 73.6, "ωB97M-V in C-PCM": 81.7}, {"member": "Si(OH)₂–O in the ring Si(OH)₂O(SiH₂O)₃", "ωB97M-V": 72.5, "PBE0-D3(BJ)": 72.0, "r²SCAN-D4": 67.6, "LC-ωPBE-D3(BJ)": 68.2, "ωB97M-V in C-PCM": 77.1}, {"member": "Si(OH)₂–O in the ring Si(OH)₂O(SiH₂O)₄", "ωB97M-V": 64.5, "PBE0-D3(BJ)": 65.0, "r²SCAN-D4": 61.3, "LC-ωPBE-D3(BJ)": 63.3, "ωB97M-V in C-PCM": 62.9}], "agreement": {"margin": 4.0, "all methods": {"on_each_member's_sign": {"agree": 4, "disagree": 0}, "on_each_pair's_order": {"agree": 4, "disagree": 0, "too_close_to_tell": 2}}, "PBE0-D3(BJ) against ωB97M-V": {"on_each_member's_sign": {"agree": 4, "disagree": 0}, "on_each_pair's_order": {"agree": 5, "disagree": 0, "too_close_to_tell": 1}, "mean_difference": -3.3, "mean_absolute_difference_as_percent_of_the_mean_size": 5.9, "mean_absolute_difference_in_changes_between_members_as_percent_of_their_mean_size": 20.0}, "r²SCAN-D4 against ωB97M-V": {"on_each_member's_sign": {"agree": 4, "disagree": 0}, "on_each_pair's_order": {"agree": 4, "disagree": 0, "too_close_to_tell": 2}, "mean_difference": -7.7, "mean_absolute_difference_as_percent_of_the_mean_size": 12.8, "mean_absolute_difference_in_changes_between_members_as_percent_of_their_mean_size": 23.0}, "LC-ωPBE-D3(BJ) against ωB97M-V": {"on_each_member's_sign": {"agree": 4, "disagree": 0}, "on_each_pair's_order": {"agree": 6, "disagree": 0}, "mean_difference": -2.55, "mean_absolute_difference_as_percent_of_the_mean_size": 5.5, "mean_absolute_difference_in_changes_between_members_as_percent_of_their_mean_size": 14.9}, "ωB97M-V in C-PCM against ωB97M-V": {"on_each_member's_sign": {"agree": 4, "disagree": 0}, "on_each_pair's_order": {"agree": 6, "disagree": 0}, "mean_difference": -0.575, "mean_absolute_difference_as_percent_of_the_mean_size": 6.4, "mean_absolute_difference_in_changes_between_members_as_percent_of_their_mean_size": 22.1}}}, {"quantity": "the free energy of the whole reaction with the neutral reagent, between separate molecules with no explicit water at 25 °C, in kJ/mol", "methods_and_checks": ["Each cluster is a free molecule, whose name gives the bond that breaks after a dash, or as atoms 1 and 2 of its SMILES, and one step's rate isn't a film's etch rate. The functionals' values are def2-TZVPD single points by PySCF 2.15.1, in SMD water unless another continuum is named, on B3LYP-D4's structures, which a learned potential proposed, and with B3LYP-D4's vibrations. Any CCSD(T) is Psi4 1.11's DLPNO, with MP2's correction to the basis limit and ωB97M-V's solvation. The separate reactants are the cluster alone, and the etchant with its waters, each at 1 mol/L but for water, which is pure.", "Against eight measured equilibria, ωB97M-V's net reactions are 28 kJ/mol (109%) too favourable for the four in which HF replaces a borate's OH, and 6 (47%) off on average for the rest."], "members": [{"member": "Si(OH)₂–O in the ring Si(OH)₂O(SiH₂O)", "ωB97M-V": -82.8, "PBE0-D3(BJ)": -84.9, "r²SCAN-D4": -86.8, "LC-ωPBE-D3(BJ)": -85.6, "CCSD(T)": -84.5, "ωB97M-V in C-PCM": -85.7}, {"member": "Si(OH)₂–O in the ring Si(OH)₂O(SiH₂O)₂", "ωB97M-V": 13.6, "PBE0-D3(BJ)": 8.9, "r²SCAN-D4": 8.9, "LC-ωPBE-D3(BJ)": 11.2, "CCSD(T)": 16.1, "ωB97M-V in C-PCM": 13.0}, {"member": "Si(OH)₂–O in the ring Si(OH)₂O(SiH₂O)₃", "ωB97M-V": 24.2, "PBE0-D3(BJ)": 17.9, "r²SCAN-D4": 19.2, "LC-ωPBE-D3(BJ)": 21.2, "CCSD(T)": 27.4, "ωB97M-V in C-PCM": 27.1}, {"member": "Si(OH)₂–O in the ring Si(OH)₂O(SiH₂O)₄", "ωB97M-V": 21.1, "PBE0-D3(BJ)": 12.2, "r²SCAN-D4": 14.8, "LC-ωPBE-D3(BJ)": 16.2, "ωB97M-V in C-PCM": 19.3}], "agreement": {"margin": 4.0, "all methods": {"on_each_member's_sign": {"agree": 4, "disagree": 0}, "on_each_pair's_order": {"agree": 4, "disagree": 0, "too_close_to_tell": 2}}, "PBE0-D3(BJ) against ωB97M-V": {"on_each_member's_sign": {"agree": 4, "disagree": 0}, "on_each_pair's_order": {"agree": 4, "disagree": 0, "too_close_to_tell": 2}, "mean_difference": -5.5, "mean_absolute_difference_as_percent_of_the_mean_size": 15.5, "mean_absolute_difference_in_changes_between_members_as_percent_of_their_mean_size": 6.7}, "r²SCAN-D4 against ωB97M-V": {"on_each_member's_sign": {"agree": 4, "disagree": 0}, "on_each_pair's_order": {"agree": 5, "disagree": 0, "too_close_to_tell": 1}, "mean_difference": -5.0, "mean_absolute_difference_as_percent_of_the_mean_size": 14.1, "mean_absolute_difference_in_changes_between_members_as_percent_of_their_mean_size": 2.2}, "LC-ωPBE-D3(BJ) against ωB97M-V": {"on_each_member's_sign": {"agree": 4, "disagree": 0}, "on_each_pair's_order": {"agree": 5, "disagree": 0, "too_close_to_tell": 1}, "mean_difference": -3.27, "mean_absolute_difference_as_percent_of_the_mean_size": 9.2, "mean_absolute_difference_in_changes_between_members_as_percent_of_their_mean_size": 2.3}, "ωB97M-V in C-PCM against ωB97M-V": {"on_each_member's_sign": {"agree": 4, "disagree": 0}, "on_each_pair's_order": {"agree": 5, "disagree": 0, "too_close_to_tell": 1}, "mean_difference": -0.6, "mean_absolute_difference_as_percent_of_the_mean_size": 5.8, "mean_absolute_difference_in_changes_between_members_as_percent_of_their_mean_size": 5.7}, "CCSD(T) against ωB97M-V": {"on_each_member's_sign": {"agree": 3, "disagree": 0}, "on_each_pair's_order": {"agree": 3, "disagree": 0}, "mean_difference": 1.33, "mean_absolute_difference_as_percent_of_the_mean_size": 6.1, "mean_absolute_difference_in_changes_between_members_as_percent_of_their_mean_size": 4.6}}}]}